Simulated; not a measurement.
{"formula": "Bi(SeO3)Cl", "space_group": "P2_12_12_1", "property": "refractive index and optical absorption", "method": {"name": "r²SCAN by independent particles, moved to HSE06's gap, without excitons, local fields, phonons or spin–orbit coupling", "program": "dft", "known_error": "In our tests on 54 crystals with direct gaps over 1.2 eV, it missed the refractive index measured below the gap by 3% on average, while Abbe numbers were about a quarter too high, and absorption near the edge was often only half the measured."}, "notes": ["Local fields, which are strong in a molecule or a molecular ion, would lower the index most along its bonds, and can halve the birefringence. If p, d or f levels of Bi form a band edge, spin–orbit coupling mixes them, which can brighten a weak or forbidden transition, though not one that parity forbids.", "The onsets share the error of HSE06's gap. In our tests on 56 compounds of Tl, Pb or Bi, HSE06 without spin–orbit coupling missed the measured gap by 0.5 eV on average, and was usually too wide.", "Coordinates of k are in the reciprocal axes of the conventional cell.", "The remaining notes are on the crystal's structure and ground state.", "With spin–orbit coupling a gap in r²SCAN is usually too narrow, so it needn't be nearer the real one than the gap without."], "caution": "Some of these results are doubtful; see the notes after them.", "values": {"refractive_index_at_long_wavelengths": 2.03, "electronic_permittivity": 4.13, "refractive_index_at_589_nm": 2.09, "refractive_index_at_589_nm_by_polarisation": {"along a": 2.05, "along b": 2.15, "along c": 2.07}, "birefringence_at_long_wavelengths": 0.098, "birefringence_at_589_nm": 0.108, "abbe_number": 25, "onset_of_direct_absorption_at_1_per_μm_eV": 4.86, "onset_above_band_gap_eV": 0.16, "onset_of_direct_absorption_at_10_per_μm_eV": 5.12, "direct_absorption_at_589_nm_per_μm": 0, "efficiency_of_an_ideal_solar_cell_0.5_μm_thick_by_direct_absorption_percent": 0.0}, "structure": {"cell": {"a": 6.537, "b": 7.998, "c": 8.651}, "sites": [["Bi", "4a", 0.0347, 0.1947, 0.3274], ["Se", "4a", 0.1546, 0.0935, 0.9494], ["Cl", "4a", 0.2477, 0.5175, 0.8553], ["O", "4a", 0.1174, 0.8887, 0.3531], ["O", "4a", 0.1693, 0.8789, 0.9653], ["O", "4a", 0.2346, 0.1549, 0.1286]], "relaxed_in": "r²SCAN", "starting_structure": "a calculated one from the Materials Project"}, "ground_state": {"method": "r²SCAN", "program": "dft", "energy_above_hull_meV_per_atom": 0, "magnetic_order": "none"}, "notes_on_the_results": {"notes": ["Every transition is moved up by 0.78 eV, which makes the least direct gap 4.85 eV, as in HSE06. The band gap in HSE06 is 4.70 eV, and without phonons nothing is absorbed between the two.", "The transition across r²SCAN's least direct gap, at a point near k = (0, 0.43, 0.25), is weak: its Kane energy 2|p|²/m is 0.28 eV, as a mean over polarisations (0.02 along a, 0.42 along b and 0.40 along c). The first transition at that point whose mean Kane energy is 1 eV or more lies 0.53 eV higher.", "The polarisations' onsets lie close together: their spread, from where one reaches 1 per μm to where all do, is 0.03 eV.", "Up to 12 eV, the mean ε₂, smoothed, has a peak of 7.4 at 7.2 eV.", "Spin–orbit coupling, which is left out, narrows the least direct gap by 0.75 eV, and may move the onsets by as much.", "The remaining notes are on the crystal's structure and ground state.", "Without spin–orbit coupling, a wide gap in r²SCAN of an oxide of Bi is typically within about 10% of the measured edge of absorption."]}, "run_times": {"this_property": ["HSE06 single point with band energies (24 atoms, 3×3×3 k-mesh, bands at 10 k-points): 2.1 min on 16 vCPUs (AMD EPYC).", "r²SCAN single point with independent-particle optics, 2 runs (24 atoms, 54 k-points): 74 s (1 k-point for the optics, 48 empty bands) and 22 min (89 empty bands) on 4 vCPUs (AMD EPYC).", "Together these used 2.1 vCPU-hours."]}}